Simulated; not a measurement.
{"formula": "Y2IrAs", "space_group": "Amm2", "property": "relaxed structure and formation energy", "method": {"name": "r²SCAN", "program": "our DFT code", "known_error": "On compounds other than oxides and halides in our tests, it missed measured formation enthalpies by 0.06 eV per atom and volumes by 1.6% on average. Its competing phases and elements may have used any of our builds. Put on one zero, their energies agreed within 0.13 meV per atom in nine of ten, but about one magnetic run in fifty ended in another state."}, "notes": ["A learned potential took the relaxation's first steps, and DFT finished it. No distortion of lower symmetry was looked for, except any that an order of spins or orbitals brings, so the crystal may be unstable against one.", "The values with spin–orbit coupling rest on a further run, with no atom moved. All the others leave it out. In our tests on six compounds, our DFT code and VASP differed by 0.01 eV per atom on average in the coupling's effect on the formation energy.", "The hull is built from a list of measured and predicted phases of these elements, in the same method. Most of those were relaxed by a learned potential and then loosely by DFT, which in a few left the potential's cell as it was.", "In our tests the cohesive energies of 22 transition metals missed by 0.4 eV per atom on average, and a compound carries its elements' errors in proportion.", "The states at the Fermi level are averaged over about 0.1 eV.", "A label such as Y1 counts that element's sites, in the structure's order.", "The formation energy is relative to hcp Y (ferromagnetic in r²SCAN, unlike the real metal; the moments lower that metal by about 40 meV per Y atom), fcc Ir and black As (not its usual form).", "Our list of phases has no other structure of this formula, so none was compared."], "values": {"formation_energy_eV_per_atom": -1.224, "energy_above_hull_meV_per_atom": 115, "cohesive_energy_eV_per_atom": 5.78, "band_gap_eV": 0.0, "states_at_fermi_level_per_eV_per_atom": 0.26, "unenhanced_sommerfeld_coefficient_mJ_per_K2_per_mol_of_atoms": 0.61, "density_g_per_cm3": 8.42, "volume_Å3_per_atom": 21.95, "magnetic_order": "none", "formation_energy_with_spin_orbit_eV_per_atom": -1.208, "band_gap_with_spin_orbit_eV": 0.0, "states_at_fermi_level_with_spin_orbit_per_eV_per_atom": 0.32, "dimensions_of_bonding": 3, "is_polar": true, "nearest_neighbours_Å": {"Ir–As": 2.81, "Y–Ir": 2.87}, "neighbours": {"Y1": "3 Ir (1 at 2.87 and 2 at 3.14 Å), 4 As at 2.94 Å and 6 Y (2 at 3.66 and 4 at 3.72 Å)", "Y2": "4 Ir at 2.92 Å, 3 As (1 at 3.00 and 2 at 3.04 Å) and 6 Y (2 at 3.66 and 4 at 3.72 Å)", "Ir": "2 As at 2.81 Å and 7 Y (1 at 2.87, 4 at 2.92 and 2 at 3.14 Å)", "As": "2 Ir at 2.81 Å and 7 Y (4 at 2.94, 1 at 3.00 and 2 at 3.04 Å)"}, "shortest_distances_of_other_pairs_Å": {"Ir–Ir": 3.87}, "lowest_mixture_of_other_formulas": [{"formula": "YAs", "space_group": "Fm-3m", "share_of_atoms": 0.5, "formation_energy_eV_per_atom": -1.816, "structure_is_from": "the Materials Project"}, {"formula": "Y4Ir3", "space_group": "R-3m", "share_of_atoms": 0.35, "formation_energy_eV_per_atom": -0.859, "structure_is_from": "Alexandria"}, {"formula": "YIr2", "space_group": "Fd-3m", "share_of_atoms": 0.15, "formation_energy_eV_per_atom": -0.872, "structure_is_from": "the Materials Project"}], "energy_above_that_mixture_meV_per_atom": 115}, "structure": {"cell": {"a": 4.247, "b": 3.869, "c": 10.686}, "sites": [["Y", "2a", 0, 0, 0], ["Y", "2b", 0.5, 0, 0.2789], ["Ir", "2a", 0, 0, 0.7316], ["As", "2b", 0.5, 0, 0.5598]], "relaxed_in": "r²SCAN", "before_relaxation": {"source": "a calculated one from the Alexandria database", "space_group": "Amm2", "cell": {"a": 4.282, "b": 3.869, "c": 10.721}, "sites": [["Y", "2a", 0, 0, 0], ["Y", "2b", 0.5, 0, 0.2797], ["Ir", "2a", 0, 0, 0.73], ["As", "2b", 0.5, 0, 0.5601]]}}, "notes_on_the_results": {"notes": ["Through its 4 As, Y1 shares edges with 6 Y, and corners with 12 Y (Y–As–Y 77 to 155°). Through its 3 As, Y2 shares edges with 2 Y, and corners with 14 Y (Y–As–Y 77 to 140°). That count leaves out Ir.", "No lower state came from starting with parallel spins.", "It has no gap, as the valence and conduction bands overlap, by at least 0.46 eV.", "With spin–orbit coupling it has no gap, as the valence and conduction bands overlap by at least 0.48 eV. Without it there is none, as they overlap by at least 0.46 eV. The two overlaps come from different k-points, so a change in them needn't all be the coupling's."]}, "run_times": {"relaxation_and_ground_state": ["The learned potential PET-MAD, first guess at the structure, which DFT may not use (4 atoms): 14 s on 4 vCPUs (AMD EPYC).", "Our DFT code, r²SCAN single point, 4 runs (4 atoms): from 8 s (420 k-points, light settings) to 24 s (420 k-points, spin-polarised, light settings) on 4 vCPUs (Intel Xeon), summing to 60 s.", "Our DFT code, r²SCAN relaxation (4 atoms, 480 k-points, 6 steps): 34 s on 4 vCPUs (Intel Xeon).", "Our DFT code, r²SCAN relaxation (4 atoms, 2,352 k-points, 5 steps): 29 s on 16 vCPUs (Intel Xeon).", "Our DFT code, r²SCAN single point with band energies, 3 runs (4 atoms, 480 k-points): from 14 s (bands at 37 k-points) to 31 s (bands at 418 k-points) on 4 vCPUs (Intel Xeon), summing to 62 s.", "Our DFT code, r²SCAN single point with band energies (4 atoms, 480 k-points, bands at 1,350 k-points): 22 s on 16 vCPUs (Intel Xeon).", "Our DFT code, r²SCAN single point with density of states (4 atoms, 1,890 k-points): 58 s on 4 vCPUs (Intel Xeon).", "Our DFT code, r²SCAN+SOC single point with density of states (4 atoms, 1,890 k-points): 44 s on 16 vCPUs (Intel Xeon).", "Our DFT code, r²SCAN+SOC single point with band energies (4 atoms, 1,890 k-points, bands at 14 k-points): 14 s on 16 vCPUs (AMD EPYC).", "Together these used 44 vCPU-minutes."]}}